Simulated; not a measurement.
{"formula": "SrIn4Ga3", "space_group": "P4/mmm", "property": "plasma frequency and Fermi velocity", "method": {"name": "r²SCAN", "program": "The DFT code and BoltzTraP2 26.3.1", "known_error": "In our tests on 28 metals, its plasma frequencies missed the measured ones by 13% in the median and were mostly too high, most of all in the magnets Fe and FeSn, at 1.7 and 2.6 times the measured."}, "notes": ["BoltzTraP2 interpolated the bands from 1673 irreducible k-points. The sums over the Fermi surface are at 300 K, without spin–orbit coupling. The plasma frequency is Drude's, unscreened. All electrons are taken to have one mean free path λ, which isn't calculated. Correlations that make electrons heavier are left out."], "structure": {"cell": {"a": 4.932, "c": 8.214}, "sites": [["Sr", "1a", 0, 0, 0], ["In", "4i", 0, 0.5, 0.3168], ["Ga", "1b", 0, 0, 0.5], ["Ga", "2h", 0.5, 0.5, 0.1509]], "relaxed_in": "r²SCAN", "starting_structure": "a calculated one from the Alexandria database"}, "values": {"plasma_frequency_eV": 5.32, "rms_fermi_velocity_1e5_m_per_s": 9.74, "resistivity_times_mean_free_path_1e-16_ohm_m2": 18.6, "lowest_plasma_frequency_eV": 3.14, "highest_plasma_frequency_eV": 6.12, "resistivity_times_mean_free_path_along_best_axis_1e-16_ohm_m2": 14.6, "resistivity_times_mean_free_path_along_worst_axis_1e-16_ohm_m2": 41.4}, "ground_state": {"method": "r²SCAN", "program": "dft", "energy_above_hull_meV_per_atom": 40, "magnetic_order": "none"}, "notes_on_the_results": {"notes": ["The plasma frequency is 6.12 eV in the ab plane and 3.14 along c, with a root mean square of 5.32. On their own k-mesh, these sums have 0.28 states per eV and atom at the Fermi level.", "The resistivity times λ is 14.6 × 10⁻¹⁶ Ω m² in the ab plane and 41.4 along c, with a harmonic mean of 18.6."]}, "run_times": {"this_property": ["r²SCAN single point with band energies, 2 runs (8 atoms, 216 k-points): 14 s (bands at 50 k-points) and 20 s (bands at 108 k-points) on 4 vCPUs (AMD EPYC).", "r²SCAN single point with band energies, 7 runs (8 atoms, 216 k-points): from 9 s (bands at 252 k-points) to 36 s (bands at 1,673 k-points) on 16 vCPUs (AMD EPYC), summing to 1.9 min.", "BoltzTraP2, band interpolation and Boltzmann transport, 5 runs (8 atoms, 5 bands): from 9 s (50 irreducible k-points) to 33 s (1,673 irreducible k-points) on 4 vCPUs (AMD EPYC), summing to 84 s.", "Together these used 38 vCPU-minutes."]}}